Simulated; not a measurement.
{"series": "Wet etching by water, with 3 further water molecules: Si–H, with H or NH₂ on the centre", "what_changes": "the number of NH₂ groups on the centre", "about": "These values are gathered from the members' own records, and the series may have further members that aren't given here. A pair of members is compared in the methods that have both. The methods disagree on it if two put it in opposite orders, each by more than any stated margin, and it's otherwise too close to tell if one is within that margin. Signs are counted likewise. A percentage is null where the mean size is within the margin. Agreement between methods doesn't show that they're right.", "quantities": [{"quantity": "the free-energy barrier at 25 °C, in kJ/mol, as the largest rise from the separate reactants, their complex or an intermediate", "methods_and_checks": ["Each cluster is a free molecule, whose name gives the bond that breaks after a dash, or as atoms 1 and 2 of its SMILES, and one step's rate isn't a film's etch rate. The functionals' values are def2-TZVPD single points by PySCF 2.15.1, in SMD water unless another continuum is named, on B3LYP-D4's structures, which a learned potential proposed, and with B3LYP-D4's vibrations. Any CCSD(T) is Psi4 1.11's DLPNO, with MP2's correction to the basis limit and ωB97M-V's solvation. The separate reactants are the cluster alone, and the etchant with its waters, each at 1 mol/L but for water, which is pure. Every method's barrier is along the path whose top is the lowest found by ωB97M-V, though it may start from a minimum beside that path, and every method's highest free energy is on that same path, which needn't be the lowest by the other methods. These calculations missed their check against measurements. ωB97M-V's barriers are 13 kJ/mol (17%) off on average for molecules in water, and order 49 of 53 clearly different pairs rightly, but its differences are about as far off as the measured ones are large. Against films' etch rates it's 27 kJ/mol (30%) off for Si, Ge and their compounds, and 44 (54%) too low for metals' oxides. It orders only 24 of 35 clear pairs of films rightly, and wrongly makes nitride faster than silica in dilute HF, and Ge slower than Si in H₂O₂."]}, {"quantity": "the path's highest free energy above the separate reactants at 25 °C, in kJ/mol", "methods_and_checks": ["Each cluster is a free molecule, whose name gives the bond that breaks after a dash, or as atoms 1 and 2 of its SMILES, and one step's rate isn't a film's etch rate. The functionals' values are def2-TZVPD single points by PySCF 2.15.1, in SMD water unless another continuum is named, on B3LYP-D4's structures, which a learned potential proposed, and with B3LYP-D4's vibrations. Any CCSD(T) is Psi4 1.11's DLPNO, with MP2's correction to the basis limit and ωB97M-V's solvation. The separate reactants are the cluster alone, and the etchant with its waters, each at 1 mol/L but for water, which is pure. Every method's barrier is along the path whose top is the lowest found by ωB97M-V, though it may start from a minimum beside that path, and every method's highest free energy is on that same path, which needn't be the lowest by the other methods. These calculations missed their check against measurements. ωB97M-V's barriers are 13 kJ/mol (17%) off on average for molecules in water, and order 49 of 53 clearly different pairs rightly, but its differences are about as far off as the measured ones are large. Against films' etch rates it's 27 kJ/mol (30%) off for Si, Ge and their compounds, and 44 (54%) too low for metals' oxides. It orders only 24 of 35 clear pairs of films rightly, and wrongly makes nitride faster than silica in dilute HF, and Ge slower than Si in H₂O₂."], "members": [{"member": "SiH₃–H", "ωB97M-V": 130.1, "PBE0-D3(BJ)": 117.8, "r²SCAN-D4": 110.5, "LC-ωPBE-D3(BJ)": 126.4, "CCSD(T)": 144.6, "ωB97M-V in C-PCM": 137.9}, {"member": "SiH₂(NH₂)–H", "ωB97M-V": 90.6, "PBE0-D3(BJ)": 77.2, "r²SCAN-D4": 62.9, "LC-ωPBE-D3(BJ)": 86.7, "CCSD(T)": 98.4, "ωB97M-V in C-PCM": 93.1}, {"member": "SiH(NH₂)₂–H", "ωB97M-V": 71.2, "PBE0-D3(BJ)": 64.4, "r²SCAN-D4": 56.9, "LC-ωPBE-D3(BJ)": 66.4, "CCSD(T)": 79.2, "ωB97M-V in C-PCM": 76.4}, {"member": "Si(NH₂)₃–H", "ωB97M-V": 71.5, "PBE0-D3(BJ)": 66.6, "r²SCAN-D4": 59.7, "LC-ωPBE-D3(BJ)": 68.2, "CCSD(T)": 81.0, "ωB97M-V in C-PCM": 75.9}], "agreement": {"margin": 4.0, "all methods": {"on_each_member's_sign": {"agree": 4, "disagree": 0}, "on_each_pair's_order": {"agree": 4, "disagree": 0, "too_close_to_tell": 2}}, "PBE0-D3(BJ) against ωB97M-V": {"on_each_member's_sign": {"agree": 4, "disagree": 0}, "on_each_pair's_order": {"agree": 5, "disagree": 0, "too_close_to_tell": 1}, "mean_difference": -9.35, "mean_absolute_difference_as_percent_of_the_mean_size": 10.3, "mean_absolute_difference_in_changes_between_members_as_percent_of_their_mean_size": 15.8}, "r²SCAN-D4 against ωB97M-V": {"on_each_member's_sign": {"agree": 4, "disagree": 0}, "on_each_pair's_order": {"agree": 4, "disagree": 0, "too_close_to_tell": 2}, "mean_difference": -18.3, "mean_absolute_difference_as_percent_of_the_mean_size": 20.2, "mean_absolute_difference_in_changes_between_members_as_percent_of_their_mean_size": 27.1}, "LC-ωPBE-D3(BJ) against ωB97M-V": {"on_each_member's_sign": {"agree": 4, "disagree": 0}, "on_each_pair's_order": {"agree": 5, "disagree": 0, "too_close_to_tell": 1}, "mean_difference": -3.92, "mean_absolute_difference_as_percent_of_the_mean_size": 4.3, "mean_absolute_difference_in_changes_between_members_as_percent_of_their_mean_size": 2.4}, "CCSD(T) against ωB97M-V": {"on_each_member's_sign": {"agree": 4, "disagree": 0}, "on_each_pair's_order": {"agree": 5, "disagree": 0, "too_close_to_tell": 1}, "mean_difference": 9.95, "mean_absolute_difference_as_percent_of_the_mean_size": 11.0, "mean_absolute_difference_in_changes_between_members_as_percent_of_their_mean_size": 11.0}, "ωB97M-V in C-PCM against ωB97M-V": {"on_each_member's_sign": {"agree": 4, "disagree": 0}, "on_each_pair's_order": {"agree": 5, "disagree": 0, "too_close_to_tell": 1}, "mean_difference": 4.98, "mean_absolute_difference_as_percent_of_the_mean_size": 5.5, "mean_absolute_difference_in_changes_between_members_as_percent_of_their_mean_size": 8.5}}}, {"quantity": "the free energy of the whole reaction with the neutral reagent, between separate molecules with no explicit water at 25 °C, in kJ/mol", "methods_and_checks": ["Each cluster is a free molecule, whose name gives the bond that breaks after a dash, or as atoms 1 and 2 of its SMILES, and one step's rate isn't a film's etch rate. The functionals' values are def2-TZVPD single points by PySCF 2.15.1, in SMD water unless another continuum is named, on B3LYP-D4's structures, which a learned potential proposed, and with B3LYP-D4's vibrations. Any CCSD(T) is Psi4 1.11's DLPNO, with MP2's correction to the basis limit and ωB97M-V's solvation. The separate reactants are the cluster alone, and the etchant with its waters, each at 1 mol/L but for water, which is pure.", "Against eight measured equilibria, ωB97M-V's net reactions are 28 kJ/mol (109%) too favourable for the four in which HF replaces a borate's OH, and 6 (47%) off on average for the rest."], "members": [{"member": "SiH₃–H", "ωB97M-V": -55.1, "PBE0-D3(BJ)": -47.9, "r²SCAN-D4": -58.9, "LC-ωPBE-D3(BJ)": -51.0, "CCSD(T)": -54.7, "ωB97M-V in C-PCM": -62.5}, {"member": "SiH₂(NH₂)–H", "ωB97M-V": -82.0, "PBE0-D3(BJ)": -74.5, "r²SCAN-D4": -86.4, "LC-ωPBE-D3(BJ)": -77.6, "CCSD(T)": -80.6, "ωB97M-V in C-PCM": -88.9}, {"member": "SiH(NH₂)₂–H", "ωB97M-V": -88.8, "PBE0-D3(BJ)": -81.4, "r²SCAN-D4": -94.9, "LC-ωPBE-D3(BJ)": -84.9, "CCSD(T)": -87.8, "ωB97M-V in C-PCM": -95.6}, {"member": "Si(NH₂)₃–H", "ωB97M-V": -89.1, "PBE0-D3(BJ)": -81.5, "r²SCAN-D4": -94.3, "LC-ωPBE-D3(BJ)": -85.8, "CCSD(T)": -87.6, "ωB97M-V in C-PCM": -95.7}], "agreement": {"margin": 4.0, "all methods": {"on_each_member's_sign": {"agree": 4, "disagree": 0}, "on_each_pair's_order": {"agree": 5, "disagree": 0, "too_close_to_tell": 1}}, "PBE0-D3(BJ) against ωB97M-V": {"on_each_member's_sign": {"agree": 4, "disagree": 0}, "on_each_pair's_order": {"agree": 5, "disagree": 0, "too_close_to_tell": 1}, "mean_difference": 7.42, "mean_absolute_difference_as_percent_of_the_mean_size": 9.4, "mean_absolute_difference_in_changes_between_members_as_percent_of_their_mean_size": 1.2}, "r²SCAN-D4 against ωB97M-V": {"on_each_member's_sign": {"agree": 4, "disagree": 0}, "on_each_pair's_order": {"agree": 5, "disagree": 0, "too_close_to_tell": 1}, "mean_difference": -4.88, "mean_absolute_difference_as_percent_of_the_mean_size": 6.2, "mean_absolute_difference_in_changes_between_members_as_percent_of_their_mean_size": 7.1}, "LC-ωPBE-D3(BJ) against ωB97M-V": {"on_each_member's_sign": {"agree": 4, "disagree": 0}, "on_each_pair's_order": {"agree": 5, "disagree": 0, "too_close_to_tell": 1}, "mean_difference": 3.92, "mean_absolute_difference_as_percent_of_the_mean_size": 5.0, "mean_absolute_difference_in_changes_between_members_as_percent_of_their_mean_size": 3.2}, "CCSD(T) against ωB97M-V": {"on_each_member's_sign": {"agree": 4, "disagree": 0}, "on_each_pair's_order": {"agree": 5, "disagree": 0, "too_close_to_tell": 1}, "mean_difference": 1.08, "mean_absolute_difference_as_percent_of_the_mean_size": 1.4, "mean_absolute_difference_in_changes_between_members_as_percent_of_their_mean_size": 3.4}, "ωB97M-V in C-PCM against ωB97M-V": {"on_each_member's_sign": {"agree": 4, "disagree": 0}, "on_each_pair's_order": {"agree": 5, "disagree": 0, "too_close_to_tell": 1}, "mean_difference": -6.93, "mean_absolute_difference_as_percent_of_the_mean_size": 8.8, "mean_absolute_difference_in_changes_between_members_as_percent_of_their_mean_size": 2.3}}}]}